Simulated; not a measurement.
{"formula": "Na5LiFe2(CO3)2(PO4)2", "space_group": "Pm", "property": "orbital make-up of the electronic states", "method": {"name": "r²SCAN+U (U = 2.5 eV on Fe), with Löwdin's projections of the states", "program": "our DFT code", "known_error": "In our tests on eleven compounds of Cr to Ni, VASP's U, which acts on other orbitals than our DFT code's, gave the d states 1 to 9 points more of the valence edge, in one made the lowest empty state another band's, and moved the d states' centre up by up to 0.4 eV and the anion's p down by up to 0.6 in the five where those were compared, while another choice of orbitals often changes a share by 10 to 60% of itself."}, "notes": ["Our DFT code projects the states on free atoms' orbitals, made orthogonal by Löwdin's method, and our own script averages over energy, so counts and shares are approximate.", "A shell's centre is the mean energy of the middle 80% of its filled states, over all its element's atoms, and its marks are the means around their 10% and 90% points. Its count includes its share of the bonds, so a formally empty shell has one too.", "What a shell has below the lowest energy that is counted, as in the 2s bands of N, O and F, is left out, so its count can be short.", "Energies are from the valence-band top, and states are counted down to −12 eV. A shell may have gaps between its marks, so its centre is a mean and needn't be a level. Weight in a distant band can pull a mark far out, and the centre too.", "The U lowers the filled states of the shell that it acts on and raises the empty ones, so these figures depend on its size.", "The shares of the highest filled and the lowest empty state are means over any states that are degenerate with them. Those within 0.3 eV can differ, since a flatter band nearby can outweigh that state.", "The rest of the states lies in shells that aren't named, such as most elements' outer s, or in no orbital, as between the atoms. At the lowest empty state it is so large that the named shells are a poor description. Most metals' empty p shells aren't projected on, so their neighbours' counts and shares take in part of that weight.", "The remaining notes are on the crystal's structure and ground state.", "In our tests on oxides, the gap in r²SCAN with a U missed measured ones by 0.5 eV on average, and was about as often too wide as too narrow.", "r²SCAN+U can choose the wrong magnetic order, or give one to a crystal that really has none."], "caution": "The crystal's structure or ground state is in some doubt; see the notes after the results.", "values": {"filled_shells": {"Fe 3d": {"electrons_per_atom": 6.2, "centre_eV": -3.29, "lower_mark_eV": -6.0, "upper_mark_eV": -0.3}, "C 2p": {"electrons_per_atom": 1.4, "centre_eV": -7.47, "lower_mark_eV": -7.9, "upper_mark_eV": -6.6}, "P 3p": {"electrons_per_atom": 1.1, "centre_eV": -6.59, "lower_mark_eV": -7.5, "upper_mark_eV": -4.3}, "O 2p": {"electrons_per_atom": 5.0, "centre_eV": -4.47, "lower_mark_eV": -8.1, "upper_mark_eV": -2.1}}, "shares_within_0.3_eV_of_the_valence_band_top_percent": {"Fe 3d": 88, "O 2p": 10, "the rest": 1}, "shares_within_0.3_eV_of_the_conduction_band_bottom_percent": {"Fe 3d": 89, "O 2p": 4, "C 2p": 1, "the rest": 6}, "shares_of_the_highest_filled_state_percent": {"Fe 3d": 88, "O 2p": 11, "the rest": 1}, "shares_of_the_lowest_empty_state_percent": {"Fe 3d": 53, "O 2p": 3, "the rest": 44}}, "structure": {"cell": {"a": 5.025, "b": 6.747, "c": 8.83, "beta": 91.16}, "sites": [["Na", "1a", 0, 0, 0], ["Na", "2c", 0.0197, 0.2522, 0.6585], ["Na", "2c", 0.5145, 0.2499, 0.1745], ["Li", "1b", 0.5324, 0.5, 0.8064], ["Fe", "1a", 0.5381, 0, 0.5606], ["Fe", "1b", 0.9928, 0.5, 0.2776], ["C", "1a", 0.4983, 0, 0.8546], ["C", "1b", 0.0432, 0.5, 0.9649], ["P", "1a", 0.059, 0, 0.3288], ["P", "1b", 0.4758, 0.5, 0.5092], ["O", "1a", 0.2878, 0, 0.7689], ["O", "1a", 0.3678, 0, 0.3516], ["O", "1a", 0.4812, 0, -0.001], ["O", "1a", 0.7264, 0, 0.7905], ["O", "1a", 0.9355, 0, 0.4859], ["O", "1b", 0.1429, 0.5, 0.8324], ["O", "1b", 0.1692, 0.5, 0.4858], ["O", "1b", 0.2039, 0.5, 0.082], ["O", "1b", 0.6026, 0.5, 0.3518], ["O", "1b", 0.7901, 0.5, 0.9841], ["O", "2c", 0.5575, 0.319, 0.6062], ["O", "2c", 0.9778, 0.1833, 0.2342]], "relaxed_in": "r²SCAN+U (U = 2.5 eV on Fe)", "starting_structure": "a calculated one from the Materials Project"}, "ground_state": {"method": "r²SCAN+U", "program": "our DFT code", "energy_above_hull_meV_per_atom": 11, "magnetic_order": "antiferromagnetic"}, "notes_on_the_results": {"notes": ["The remaining notes are on the crystal's structure and ground state.", "The electrons with a U may settle in several states, and this is the lowest that a search found in this cell."]}, "run_times": {"this_property": ["Our DFT code, r²SCAN+U single point with density of states (52 atoms, 3×3×3 k-mesh, 7×7×7 k-mesh for the density of states, spin-polarised): 19 min on 16 vCPUs (Intel Xeon)."]}}